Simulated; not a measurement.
{"formula": "NaPrTe2", "space_group": "Fd-3m", "property": "point defect", "of": {"defect": "Pr vacancy"}, "method": {"name": "r²SCAN+rVV10 supercell at one k-point, searched from several starting structures in PBEsol, corrected for its size, and set against HSE06's band edges", "program": "VASP 6.6.1, with our DFT code for the band edges and the permittivity, and pydefect 0.10.1 for the correction", "known_error": "This sort of defect wasn't checked systematically, but donors' levels deeper than 0.1 eV were 0.4 eV from measured ones on average, and anion vacancies' 0.6 eV, and localised holes were up to 0.8 eV too deep; formation energies were 0.5 eV off for Schottky and Frenkel pairs, nearly all in halides, and a like calculation of neutral oxygen vacancies was 0.8 eV off."}, "notes": ["Charges from +3 to −3 were calculated, in a supercell of 64 atoms whose images lie 12.9 Å apart. There, at one mean-value k-point, away from Γ, VASP relaxed 43 defect structures with PBEsol, and then, with r²SCAN+rVV10, the best at each charge that the defect held. A relaxation stops, often at its first step in the second functional, once it is predicted to gain under 4 meV more in the first or 8 meV in the second, and that gain is counted. One that runs out of steps may have up to 50 meV left. The size correction (after Kumagai and Oba) uses a static permittivity of 15.7.", "The remaining notes are on the crystal's structure and ground state.", "Pr is calculated as trivalent, with its 4f electrons held in the core, so their moment and levels are left out. Its PAW file is pslibrary's, regenerated with an added f projector that was set by agreement with VASP.", "The gap in r²SCAN+rVV10 is typically 20 to 30% too narrow, by our tests.", "With spin–orbit coupling a gap in r²SCAN+rVV10 is usually too narrow, so it needn't be nearer the real one than the gap without.", "The ground state's values with spin–orbit coupling are our DFT code's without it, plus the changes that VASP finds in r²SCAN, since our DFT code can't add it with our PAW files that hold 4f electrons in the core."], "caution": "Some of these results are doubtful; see the notes after them.", "structure": {"origin_choice": 2, "cell": {"a": 12.869}, "sites": [["Na", "16c", 0, 0, 0], ["Pr", "16d", 0.5, 0.5, 0.5], ["Te", "32e", 0.2516, 0.2516, 0.2516]], "relaxed_in": "r²SCAN+rVV10", "starting_structure": "a measured one from the Crystallography Open Database"}, "values": {"host_band_gap_eV": 1.62, "stable_charges": [3, 2, 1, -2, -3], "further_charges_may_be_stable": true, "transition_levels": [{"charges": "+3/+2", "above_valence_band_eV": 0.04, "below_conduction_band_eV": 1.58}, {"charges": "+2/+1", "above_valence_band_eV": 0.11, "below_conduction_band_eV": 1.51}, {"charges": "+1/-2", "above_valence_band_eV": 0.76, "below_conduction_band_eV": 0.87}, {"charges": "-2/-3", "above_valence_band_eV": 0.84, "below_conduction_band_eV": 0.79, "kind": "hole localised at the defect"}], "formation_energy_with_fermi_level_at_valence_band_top_eV": {"+3": 1.43, "+2": 1.48, "+1": 1.59, "0": 2.72, "-1": 3.21, "-2": 3.86, "-3": 4.7}, "formation_energy_with_fermi_level_in_mid_gap_eV": 2.24, "growth_for_these_energies": {"favours_the_defect": "most", "chemical_potentials_from_elements_at_0_K_eV": {"Pr": -4.51}, "in_equilibrium_with": ["solid Na₂Te from the Materials Project", "solid NaTe₃ from the Materials Project"]}, "opposite_growth": {"chemical_potentials_from_elements_at_0_K_eV": {"Pr": -1.15}, "in_equilibrium_with": ["solid Na₂Te from the Materials Project", "solid Na₃Pr₅Te₈ from Alexandria"], "adds_to_formation_energy_eV": 3.36}, "unpaired_electrons_outside_4f_shells": {"+3": 0, "+2": 1, "+1": 0, "-2": 1, "-3": 0}, "capture_of_a_carrier": {"charge_before": -2, "captures": "electron", "zero_phonon_line_eV": 0.79, "relaxation_energy_eV": 0.35, "mean_phonon_energy_meV": 16, "huang_rhys_factor": 22.5, "classical_barrier_to_nonradiative_capture_eV": 0.14, "emission_peak_if_radiative_eV": 0.44, "emission_width_at_300_K_eV": 0.32}}, "ground_state": {"method": "r²SCAN+rVV10", "program": "our DFT code", "energy_above_hull_meV_per_atom": 0, "magnetic_order_without_4f_moments": "none"}, "notes_on_the_results": {"notes": ["Aligned by the mean electrostatic potential, HSE06's valence-band top lies 0.22 eV below r²SCAN+rVV10's, and its conduction-band bottom 0.11 eV above r²SCAN+rVV10's, whose gap is 1.29 eV with the supercell's settings. These values leave out spin–orbit coupling, which narrows the ground state's gap by 0.29 eV. The 4f electrons of Pr are held in the core, so any band edge, level or trapping that they would bring is left out. Unless it is said below, a deep level stays put while those edges move, so its depth changes by that edge's shift.", "The level (+1/−2) takes more than one electron at once (negative U), and there the charge 0 lies 0.37 eV higher and −1 lies 0.11 eV higher. At the level (−2/−3) the hole is localised on a single Te (one with 3 Na and 2 Pr neighbours). Its energy is taken from the orbital that it empties, in the distorted cell with that orbital filled, since r²SCAN would spread it out, and moves with the valence-band top from r²SCAN to HSE06.", "At a charge of −3, its 6 nearest Te (at first 3.20 Å away) move about 0.1 Å outwards. At a charge of +1, one Te atom nearby moves 2.7 Å, into the empty site, and then has 4 Te at 3.03 to 3.09 Å. At a charge of +2, with one unpaired electron and 87% of the atoms' spin on two Te, one Te atom nearby moves 3.1 Å, into the empty site, and then has 5 Te at 3.03 to 3.23 Å. At a charge of +3, one Te atom nearby moves 3.5 Å, into the empty site, and then has 5 Te at 2.77 to 3.04 Å. At a charge of −2 the defect has the localised hole. 56% of its orbital is on one Te, with 14% on another Te, 4.4 Å away. The first Te's 2 bonds to Pr, of 3.10 Å, lengthen by between 0.11 and 0.14 Å, and its 3 bonds to Na, of 3.13 to 3.17 Å, lengthen by between 0.04 and 0.28 Å. The Te moves 0.19 Å relative to those neighbours.", "At a charge of −1 it or the atoms near it can rearrange, but the best such structure that was found misses being stable by 0.11 eV where it comes nearest: its 6 nearest Te (at first 3.20 Å away) move by up to 0.2 Å outwards and 0.8 Å inwards, and two Te have formed a bond of 2.78 Å.", "At a charge of −2 the defect can capture an electron from the conduction-band bottom, which frees 0.79 eV. The atoms then move, by 4.0 amu^½ Å in mass-weighted distance, and give 0.35 eV to phonons, so the emission peaks at 0.44 eV. Of that relaxation, 0.12 eV is the correction for the cell's size, mostly for the ions' polarisation beyond it. The motion and its forces are only those within the cell. By the forces that set off that motion, the phonons' mean energy is 16 meV, and so the Huang–Rhys factor is 23. That makes the band 0.17 eV wide at half its height in the cold, and 0.32 eV at 300 K. The two states' parabolas cross 0.14 eV up, which is the classical barrier to capture without light. Any error in HSE06's gap passes into these energies. Stiff modes rule the phonons' mean energy, so the Huang–Rhys factor is a lower bound. In our tests in GaN, this method's emission peaks were 0.15 to 0.9 eV too low.", "At a charge of −1 or above, the vacancy's holes can bond the anions around it in many ways. So further starting structures brought those anions together, or moved one towards the empty site. The most promising new structures, if any, were also relaxed in r²SCAN+rVV10, and count where it finds them clearly lower. A still lower one isn't ruled out. That near the valence-band top, and at so high a charge, (+3/+2) and (+2/+1) may not lie in the gap at all, given the error of the correction for the cell's size.", "With the Fermi level at the conduction-band bottom, Na on Pr's site and a distant vacancy of Na together cost 0.8 eV less, so there this vacancy may turn into such a pair.", "With the Fermi level less than 0.06 eV below the conduction-band bottom its energy is below zero, so it would form until it had pushed the Fermi level back.", "The level (+3/+2) lies inside r²SCAN's own valence band, and would leave the gap if it moved with that edge to HSE06's. The level (+2/+1) lies inside r²SCAN's own valence band, and would leave the gap if it moved with that edge to HSE06's. The charge +2 is stable by only 0.03 eV, which is within this method's error, so it may not be stable at all. At a charge of +1, +2 and +3 it has in effect become Te on Pr's site beside a vacancy of Te. No barrier to that change was calculated, so a plain vacancy may persist, with other levels. Only the nearest neighbours are listed, so longer bonds may be left out.", "The remaining notes are on the crystal's structure and ground state.", "The ground state's band edges weren't searched for again with spin–orbit coupling, so its gap with that may be too wide."]}, "run_times": {"this_property": ["Our DFT code, r²SCAN single point, 2 runs (16 atoms): 5 s (16 k-points) and 10 s (4×4×4 k-mesh) on 4 vCPUs.", "Our DFT code, r²SCAN single point with band energies, 3 runs (16 atoms): from 9 s (16 k-points, bands at 2 k-points) to 35 s (16 k-points, bands at 22 k-points) on 4 vCPUs (Intel Xeon), summing to 59 s.", "Our DFT code, HSE06 single point (16 atoms, 3×3×3 k-mesh): 66 s on 16 vCPUs (Intel Xeon).", "Our DFT code, r²SCAN DFPT Γ-point phonons, permittivity and Born charges with their ground state (16 atoms, 4×4×4 k-mesh, 6×6×6 k-mesh for the field's response in a reduced basis): 2.1 min on one H100 GPU.", "pydefect, finite-size charge corrections, 52 runs: 2 to 5 s each on 4 vCPUs, summing to 1.9 min.", "Its runs, timed or not, include those on the perfect crystal, and any on an element, but not those behind its hull of competing phases."]}}